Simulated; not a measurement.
{"formula": "CdIn2Te4", "space_group": "I-4", "property": "infrared spectrum", "method": {"name": "r²SCAN+rVV10, from the harmonic vibrations at Γ and the Born charges, with the response to a field in r²SCAN", "program": "dft", "known_error": "In our tests of r²SCAN on 200 measured infrared and Raman lines of 41 crystals, half of the frequencies were within 1.6% and nine in ten within 7%, soft ones worst, but no intensity was compared with a measurement."}, "notes": ["By symmetry, the optical modes are 3A, seen in Raman spectra alone; and 5B + 5E, seen in both Raman and infrared spectra.", "Only a few kinds of bond are examined in naming a mode's motion, so it may also stretch others.", "The lines are at their harmonic, transverse frequencies. Stability away from Γ wasn't calculated. Intensities are areas, averaged over directions and for a mole of the formula as it's written. A relative one has the largest as 100, and is null where symmetry forbids the line. Brackets give the direction of the field that is absorbed. Only the main shares of the kinetic energy are given.", "The values leave out spin–orbit coupling.", "The remaining notes are on the crystal's structure and ground state.", "The gap in r²SCAN+rVV10 is typically 20 to 30% too narrow, by our tests.", "With spin–orbit coupling a gap in r²SCAN+rVV10 is usually too narrow, so it needn't be nearer the real one than the gap without."], "structure": {"cell": {"a": 6.292, "c": 12.475}, "sites": [["Cd", "2a", 0, 0, 0], ["In", "2b", 0, 0, 0.5], ["In", "2c", 0, 0.5, 0.25], ["Te", "8g", 0.2236, 0.2721, 0.6376]], "relaxed_in": "r²SCAN+rVV10", "starting_structure": "a measured one from the Crystallography Open Database"}, "values": {"infrared_active_lines": 10, "strongest_line_cm-1": 161, "its_intensity_km_per_mol": 309, "total_intensity_km_per_mol": 900, "highest_polar_longitudinal_frequency_cm-1": 185, "lines": [{"frequency_cm-1": 46, "symmetry": "E (⊥ c)", "relative_intensity": 2, "raman_active": true, "kinetic_energy": "Te 54%, Cd 24%, In 22%"}, {"frequency_cm-1": 54, "symmetry": "B (∥ c)", "relative_intensity": 0, "raman_active": true, "kinetic_energy": "Te 39%, Cd 36%, In 26%"}, {"frequency_cm-1": 60, "symmetry": "E (⊥ c)", "relative_intensity": 0, "raman_active": true, "kinetic_energy": "Te 53%, In 35%"}, {"frequency_cm-1": 75, "symmetry": "B (∥ c)", "relative_intensity": 6, "raman_active": true, "kinetic_energy": "Te 59%, In 41%"}, {"frequency_cm-1": 98, "symmetry": "A", "relative_intensity": null, "raman_active": true, "kinetic_energy": "Te 100%"}, {"frequency_cm-1": 124, "symmetry": "A", "relative_intensity": null, "raman_active": true, "kinetic_energy": "Te 100%"}, {"frequency_cm-1": 133, "symmetry": "A", "relative_intensity": null, "raman_active": true, "kinetic_energy": "Te 100%", "motion": "stretches In–Te"}, {"frequency_cm-1": 134, "symmetry": "E (⊥ c)", "relative_intensity": 54, "raman_active": true, "kinetic_energy": "Cd 51%, Te 47%", "motion": "stretches Cd–Te"}, {"frequency_cm-1": 147, "symmetry": "B (∥ c)", "relative_intensity": 70, "raman_active": true, "kinetic_energy": "Te 59%, In 31%", "motion": "stretches In–Te"}, {"frequency_cm-1": 151, "symmetry": "B (∥ c)", "relative_intensity": 4, "raman_active": true, "kinetic_energy": "Cd 41%, Te 38%, In 21%", "motion": "stretches Cd–Te"}, {"frequency_cm-1": 161, "symmetry": "E (⊥ c)", "relative_intensity": 100, "raman_active": true, "kinetic_energy": "In 54%, Te 46%", "motion": "stretches In–Te"}, {"frequency_cm-1": 168, "symmetry": "E (⊥ c)", "relative_intensity": 34, "raman_active": true, "kinetic_energy": "In 59%, Te 41%", "motion": "stretches In–Te"}, {"frequency_cm-1": 177, "symmetry": "B (∥ c)", "relative_intensity": 20, "raman_active": true, "kinetic_energy": "In 55%, Te 45%", "motion": "stretches In–Te"}]}, "ground_state": {"method": "r²SCAN+rVV10", "program": "dft", "energy_above_hull_meV_per_atom": 0, "magnetic_order": "none"}, "notes_on_the_results": {"notes": ["The Born charges, as means over directions and each element's atoms, are 2.24 for Cd, 2.74 for In and −1.93 for Te. A line's dipole needn't follow from the mean Born charges, since their principal values run from −2.46 to −1.04 for Te."]}, "run_times": {"this_property": ["r²SCAN+rVV10 finite-difference Γ-point phonons with their ground state (7 atoms, 5×5×5 k-mesh): 2.1 min on 4 vCPUs (AMD EPYC 9R45).", "r²SCAN DFPT permittivity and Born charges with their ground state (7 atoms, 5×5×5 k-mesh, 9×9×9 k-mesh for the density and further k-points of its own for the field's response): 2.1 min on 16 vCPUs (Intel Xeon).", "Together these used 42 vCPU-minutes."]}}